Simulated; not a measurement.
{"formula": "Ca10Al6Ge9", "space_group": "R-3m", "property": "vacancy", "of": {"defect": "Ge vacancy", "site": ["Ge", "18h", 0.1082, 0.8918, 0.4038], "charge": 0}, "method": {"name": "r²SCAN supercell, relaxed in a fixed cell", "program": "dft", "known_error": "In 25 pure metals the vacancy's energy was 0.3 eV from the measured one on average and up to 1.1 eV off, and five vacancies other than O's in compounds with a gap were 0.2 to 1.1 eV too low; no alloy or metallic compound was checked, and of magnetic compounds only two oxides, whose O vacancies were 0.3 and 0.9 eV too high."}, "notes": ["It is in a supercell of 100 atoms that repeats every 13.9 Å.", "In the compound the chemical potential of Ge is at most its element's, and wherever it is lower, the vacancy costs less by as much.", "Only the neutral defect was calculated, though in a crystal with a gap a charged one may cost less.", "An element's sites are numbered in the order in which the structure lists them."], "caution": "The crystal's structure or ground state is in some doubt; see the notes after the results.", "structure": {"cell": {"a": 13.879, "c": 21.024}, "sites": [["Ca", "3a", 0, 0, 0], ["Ca", "3b", 0, 0, 0.5], ["Ca", "18f", 0.2917, 0, 0], ["Ca", "18g", 0.2916, 0, 0.5], ["Ca", "18h", 0.098, 0.902, 0.2464], ["Al", "18h", 0.0705, 0.9295, 0.6445], ["Al", "18h", 0.096, 0.904, 0.8733], ["Ge", "18h", 0.1065, 0.8935, 0.0978], ["Ge", "18h", 0.1082, 0.8918, 0.4038], ["Ge", "18h", 0.1344, 0.8656, 0.7558]], "relaxed_in": "r²SCAN", "starting_structure": "a calculated one from the Materials Project"}, "values": {"formation_energy_with_its_atom_put_in_its_element_eV": 2.17, "element_as": "Ge (space group Fd-3m)", "change_of_net_moment_muB": 0.0}, "ground_state": {"method": "r²SCAN", "program": "dft", "energy_above_hull_meV_per_atom": 0, "magnetic_order": "none"}, "notes_on_the_results": {"notes": ["Of the sites that DFT relaxed, the cheapest is Ge2. With no atom moved, it would take 2.63 eV in a run without spin, and perhaps far less with spin.", "Relaxing moves the nearest atoms: 2 Al by 0.22 Å inwards; 2 Ca by under 0.01 Å.", "The crystal's gap in r²SCAN is 0.16 eV, and the vacancy leaves no level deep in it, and no free electrons or holes. Its filled levels lie in the valence band or near it, so any electrons that it frees lie that low, which doesn't rule out a deep donor.", "A learned potential (PET-OMat) gave DFT its first guesses, and found no other low minimum by pushing the atoms around this vacancy. From the undistorted crystal, DFT reached the same energy. Also relaxed: Ge3, 0.09 eV higher (its largest move is Al's 0.25 Å); Ge1 from its first guess, 0.52 eV higher (its largest move is Al's 0.86 Å and its shortest new contact is Al–Ca at 3.41 Å); Ge1 from the undistorted crystal, 0.61 eV higher (its largest move is Ca's 0.15 Å and its highest filled level lies about 0.2 eV above the valence band).", "The remaining notes are on the crystal's structure and ground state.", "In r²SCAN, a gap as narrow as this crystal's is often half the real one, or less."]}, "run_times": {"this_property": ["The learned potential PET-OMat, relaxations of a supercell with a vacancy (99 atoms, 3 defect positions): 82 s on 16 vCPUs (AMD EPYC).", "r²SCAN relaxation in a fixed cell, 8 runs (9 k-points): from 1.9 min (99 atoms, 5 steps) to 16 min (99 atoms, spin-polarised, 15 steps) on 16 vCPUs (Intel Xeon), summing to 34 min.", "r²SCAN single point, 16 runs: from 18 s (50 atoms, 18 k-points) to 8.7 min (99 atoms, 9 k-points, spin-polarised) on 16 vCPUs (Intel Xeon), summing to 55 min.", "Together these used 24 vCPU-hours.", "Its runs, timed or not, include those on the perfect crystal, but not any shared ones behind its element's energy."]}}